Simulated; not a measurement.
{"formula": "FeTaO4", "space_group": "P2/c", "property": "Bader charges", "method": {"name": "r²SCAN+U (U = 2.5 eV on Fe), with Bader's analysis of the density", "program": "our DFT code", "known_error": "In our tests on over 100 crystals, our DFT code's and VASP's mean charges of an element differed by 0.01 e in the median, and by about 0.3 e at most, in perchlorates, where our DFT code's match a calculation with all the electrons."}, "notes": ["A Bader charge is not an oxidation state: in a salt it's usually smaller, and in an alloy it also counts how the atoms share the space.", "Our own script averages the atoms' charges, and gives any maximum of the density on a bond between two like atoms of a non-metal or metalloid to those atoms.", "The values leave out spin–orbit coupling.", "The remaining notes are on the crystal's structure and ground state.", "In our tests on oxides, the gap in r²SCAN with a U missed measured ones by 0.5 eV on average, and was about as often too wide as too narrow.", "r²SCAN+U can choose the wrong magnetic order, or give one to a crystal that really has none."], "structure": {"cell": {"a": 4.654, "b": 5.629, "c": 5.013, "beta": 90.14}, "sites": [["Fe", "2e", 0, 0.165, 0.25], ["Ta", "2f", 0.5, 0.6782, 0.25], ["O", "4g", 0.2316, 0.1159, 0.9153], ["O", "4g", 0.2755, 0.3873, 0.4228]], "relaxed_in": "r²SCAN+U (U = 2.5 eV on Fe)", "starting_structure": "a calculated one from the Alexandria database"}, "values": {"mean_charges_e": {"Fe": 2.0, "Ta": 3.02, "O": -1.26}, "mean_basin_volumes_Å3": {"Fe": 7.6, "Ta": 9.1, "O": 12.2}}, "ground_state": {"method": "r²SCAN+U", "program": "our DFT code", "energy_above_hull_meV_per_atom": 0, "magnetic_order": "antiferromagnetic"}, "run_times": {"this_property": ["Our DFT code, r²SCAN+U single point with Bader charges (24 atoms, 150 k-points, spin-polarised): 30 s on 16 vCPUs (AMD EPYC)."]}}